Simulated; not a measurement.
{"material": "amorphous Ge₂₈Sb₂₇Te₂₃Se₂₂", "family": "selector and phase-change alloys", "design": {"base": "Se", "second": "Ge", "second_percent": 28, "third": "Te", "third_percent": 23, "fourth": "Sb", "fourth_percent": 27}, "nominal_atomic_percent": {"Ge": 28.0, "Sb": 27.0, "Se": 22.0, "Te": 23.0}, "method": "One cell of this glass, which learned potentials quenched from the melt and DFT then relaxed. One cell's values scatter about the glass's. The melts were cooled under a load, which was chosen to bring six trial glasses near their measured densities. So fast a quench leaves more disorder than a real glass has, and the composition may really crystallise or unmix. VASP then calculated the cells in r²SCAN+rVV10 at one k-point, without spin. A cell counts as relaxed if no force is over 0.15 eV/Å. A learned potential proposes how the ions follow a strain or a field, and directions in which it slides are pinned. That can leave one cell's modulus a fifth too high. The moduli are Voigt's averages, an upper bound. Neighbours are counted within 0.4 Å of the sum of their covalent radii but not across four-membered rings, and their means are over the atoms. The mean bond length averages each kind of bond's median. The formation energy is from the elements' crystals and molecules, whose runs had their own cutoff and k-meshes, with no correction. The electrons' responses are plain r²SCAN's. The spectrum is of independent electrons on a finer mesh, with the empty bands raised by HSE06's shift. Tauc's line is fitted where α is 100,000 to 400,000 per cm. The index is at 1550 nm, from that spectrum alone. The index leaves out the defects' absorption, below the Tauc gap or under 0.25 eV in r²SCAN. A nearly gapless cell's index can be a fifth from the others'.", "check_against_measurements": {"summary": "Against measurements on chalcogenide films and glasses, this method's mean error, and its root-mean-square error in a change, were: density 3% low and 4% (32 cases, and 1 with no value); Young's modulus 14% low and 20% (32 cases); index 7% high and 11% (18 cases); dielectric constant κ 4% high and 24% (8 cases, and 2 with no value); Tauc gap 22% low and 29% (27 cases). Over amorphous materials of all sorts, they were 1% high and 2% for 50 bond lengths, and 1% high and 13% for 53 coordination numbers. Between like materials the Tauc gap did no better than predicting no change. There were too few cases to judge dielectric constant κ. No formation energy or thermal conductivity was compared.", "properties": {"density": {"bar": "met", "least_change_taken_as_resolved": "10%"}, "Young's modulus": {"bar": "missed, with an error in a change of 20%, against a bar of 13% and 44% for predicting no change", "least_change_taken_as_resolved": "22%"}, "refractive index": {"bar": "missed, with an error in a change of 11%, against a bar of 3.5% and 22% for predicting no change", "least_change_taken_as_resolved": "13%"}, "mean bond length": {"bar": "missed, with an error in a change of 2.7% among films, against a bar of 2% and 22% for predicting no change", "least_change_taken_as_resolved": "4%"}, "mean coordination number": {"bar": "missed, with an error in a change of 13% (15% among films), against a bar of 10% and 69% for predicting no change", "least_change_taken_as_resolved": "17%"}}, "failed": {"Tauc gap, between like materials": "an error in a change of 29%, against a bar of 9% and 24% for predicting no change"}}, "atoms_in_the_cell": {"Ge": 29, "Sb": 28, "Se": 23, "Te": 24}, "density_g_per_cm3": 5.442, "youngs_modulus_gpa": 27.617, "mean_coordination": 2.923, "mean_bond_length_angstrom": 2.673, "formation_energy_ev_per_atom": -0.007, "bulk_modulus_gpa": 20.683, "shear_modulus_gpa": 10.809, "failures": [], "structure_from_the_learned_potential": {"cubic_cell_side_angstrom": 14.575, "positions_angstrom": {"Ge": [[13.071, 12.567, 8.95], [2.72, 0.805, 6.125], [6.723, 8.727, 11.039], [5.477, 10.152, 0.538], [13.565, 2.184, 8.784], [0.988, 14.105, 7.362], [12.31, 13.251, 3.534], [11.966, 5.558, 13.866], [14.123, 0.112, 2.456], [3.014, 3.694, 13.902], [10.985, 2.302, 12.016], [3.096, 5.751, 0.745], [13.198, 10.859, 14.443], [3.506, 5.771, 8.212], [5.978, 0.016, 7.656], [8.711, 0.07, 14.317], [10.752, 5.69, 9.521], [0.906, 7.836, 9.873], [7.922, 0.952, 4.436], [2.376, 7.903, 7.858], [9.774, 7.356, 11.3], [7.16, 8.114, 3.749], [3.418, 13.542, 9.864], [1.3, 8.229, 5.602], [10.112, 3.992, 5.564], [8.478, 9.5, 7.708], [3.496, 2.577, 7.595], [3.537, 7.217, 11.975], [13.981, 4.921, 6.028]], "Sb": [[2.437, 1.901, 3.737], [0.623, 9.324, 13.512], [2.329, 3.751, 11.34], [6.386, 3.893, 1.448], [6.079, 13.86, 0.25], [9.958, 6.698, 2.493], [10.716, 14.051, 5.711], [9.779, 1.405, 8.12], [9.274, 13.492, 9.605], [4.745, 10.488, 5.387], [4.213, 9.777, 8.299], [12.394, 3.361, 2.165], [0.295, 12.674, 0.736], [4.714, 5.255, 10.566], [1.952, 10.621, 4.496], [12.467, 8.78, 7.677], [8.41, 3.125, 12.097], [12.029, 12.272, 12.493], [0.385, 13.397, 12.529], [2.721, 11.068, 14.556], [0.977, 10.325, 10.85], [9.365, 10.96, 1.812], [1.173, 7.379, 1.888], [1.054, 6.277, 12.085], [3.845, 9.809, 11.46], [14.546, 1.649, 12.836], [9.223, 12.039, 13.68], [11.965, 9.589, 1.855]], "Se": [[4.548, 13.875, 5.891], [4.997, 8.003, 4.667], [10.67, 13.319, 1.82], [8.373, 13.251, 4.778], [1.787, 6.308, 4.225], [1.68, 13.981, 3.497], [13.484, 7.957, 5.433], [1.249, 0.153, 9.644], [2.888, 9.379, 2.197], [4.38, 5.015, 2.631], [11.728, 0.866, 10.21], [12.143, 3.777, 7.42], [13.433, 6.855, 9.109], [7.671, 6.814, 12.308], [5.285, 2.92, 13.862], [4.651, 7.06, 14.089], [7.388, 1.783, 6.675], [9.975, 2.065, 3.885], [12.827, 10.947, 3.919], [13.823, 5.035, 0.698], [12.477, 10.611, 10.55], [13.425, 0.455, 6.961], [11.826, 5.173, 4.106]], "Te": [[4.849, 1.467, 9.607], [8.51, 3.988, 9.436], [14.332, 2.706, 4.288], [1.635, 1.827, 0.51], [7.609, 8.209, 1.154], [6.064, 12.031, 2.395], [5.927, 1.38, 2.789], [6.298, 7.819, 8.403], [0.711, 11.483, 7.438], [12.495, 4.391, 11.569], [3.261, 13.616, 12.543], [6.498, 11.553, 12.941], [9.178, 9.827, 10.581], [10.864, 11.827, 7.467], [7.595, 0.45, 11.765], [11.551, 8.019, 13.239], [12.022, 1.146, 14.135], [4.899, 4.461, 6.445], [8.84, 9.741, 4.768], [7.913, 5.583, 4.118], [1.388, 4.087, 8.11], [10.07, 7.279, 7.229], [9.883, 4.573, 0.559], [6.867, 12.361, 8.625]]}}, "structure_relaxed_by_dft": {"cubic_cell_side_angstrom": 14.693, "positions_angstrom": {"Ge": [[13.007, 12.608, 9.049], [2.521, 0.783, 5.95], [6.723, 8.423, 11.347], [5.638, 10.476, 0.657], [13.754, 2.032, 8.734], [1.072, 13.781, 7.411], [12.562, 13.34, 3.644], [12.169, 5.472, 14.105], [14.281, 0.078, 2.363], [3.03, 3.883, 13.962], [11.158, 2.376, 12.085], [3.154, 5.917, 0.71], [13.329, 11.004, 0.009], [3.472, 5.879, 8.231], [5.874, 0.03, 7.577], [8.879, 0.22, 14.476], [10.84, 5.647, 9.515], [0.796, 7.988, 9.887], [8.016, 1.001, 4.491], [2.332, 8.025, 7.877], [9.958, 7.223, 11.466], [7.269, 8.116, 3.88], [3.333, 13.502, 9.927], [1.225, 8.261, 5.614], [10.258, 4.024, 5.665], [8.521, 9.473, 7.905], [3.547, 2.612, 7.331], [3.512, 7.399, 12.021], [14.068, 4.989, 5.981]], "Sb": [[2.562, 2.256, 3.614], [0.539, 9.397, 13.663], [2.316, 3.919, 11.374], [6.488, 4.048, 1.369], [6.214, 14.365, 0.39], [10.012, 6.706, 2.245], [10.886, 14.195, 5.733], [9.817, 1.503, 8.202], [9.236, 13.665, 9.673], [4.796, 10.425, 5.332], [4.19, 9.973, 8.15], [12.734, 3.31, 2.389], [0.517, 12.588, 1.038], [4.681, 5.417, 10.601], [2.028, 10.543, 4.35], [12.501, 8.957, 7.589], [8.557, 3.116, 12.229], [12.149, 12.391, 12.688], [0.461, 13.434, 12.947], [3.032, 10.889, 14.121], [0.886, 10.46, 10.958], [9.564, 11.306, 1.983], [1.237, 7.455, 1.966], [1.015, 6.445, 12.099], [3.751, 10.01, 11.42], [0.042, 1.575, 12.85], [9.326, 12.277, 13.963], [12.019, 9.683, 1.946]], "Se": [[4.517, 14.015, 5.786], [5.063, 7.926, 4.689], [11.018, 13.534, 1.818], [8.508, 13.415, 4.733], [1.779, 6.3, 4.3], [1.916, 14.395, 3.263], [13.53, 7.963, 5.418], [1.091, 14.47, 9.786], [3.044, 9.328, 2.247], [4.545, 5.245, 2.548], [11.738, 0.994, 10.177], [12.329, 3.671, 7.426], [13.41, 7.063, 9.141], [7.888, 6.485, 12.424], [5.328, 3.172, 13.899], [4.579, 7.397, 14.178], [7.322, 1.811, 6.695], [10.02, 2.141, 3.93], [12.911, 10.99, 4.02], [14.014, 5.061, 0.908], [12.453, 10.696, 10.829], [13.578, 0.205, 7.057], [11.95, 5.181, 4.164]], "Te": [[4.702, 1.371, 9.533], [8.502, 3.844, 9.524], [14.585, 2.636, 4.512], [1.673, 1.968, 0.444], [7.735, 8.338, 1.259], [5.915, 12.441, 2.426], [5.98, 1.547, 2.867], [6.237, 7.987, 8.47], [0.117, 11.044, 7.638], [12.684, 4.476, 11.74], [3.297, 13.618, 12.71], [6.599, 11.881, 13.176], [9.108, 9.669, 10.949], [10.768, 11.967, 7.518], [7.644, 0.455, 11.937], [11.614, 7.93, 13.526], [12.224, 1.221, 14.181], [5.053, 4.654, 6.569], [8.697, 9.864, 5.068], [8.107, 5.595, 4.049], [1.472, 4.091, 8.095], [9.986, 7.161, 7.382], [10.099, 4.364, 0.597], [6.872, 12.559, 8.576]]}}, "run_times": ["melt and quench on a learned NEP in LAMMPS, and an anneal on PET-MAD-S 1.6, 6 runs (96 to 104 atoms): 883 to 1,253 s each on 4 vCPUs (AMD EPYC).", "r²SCAN+rVV10 relaxation in VASP, 6 runs (96 to 104 atoms): 714 to 1,146 s each on 16 vCPUs (AMD EPYC, Intel Xeon).", "r²SCAN response to a field in VASP, 2 runs (96 atoms): 1,157 to 2,702 s each on 16 vCPUs (AMD EPYC, Intel Xeon).", "r²SCAN+rVV10 elastic constants in VASP, 6 runs (96 to 104 atoms): 642 to 1,084 s each on 16 vCPUs (AMD EPYC, Intel Xeon).", "HSE06 levels in VASP, 4 runs (96 to 104 atoms): 131 to 238 s each on 16 vCPUs (AMD EPYC, Intel Xeon).", "r²SCAN optical spectrum in VASP, 4 runs (96 to 104 atoms): 380 to 843 s each on 16 vCPUs (AMD EPYC, Intel Xeon).", "r²SCAN response to a field in VASP, with no result, 2 runs: 67 to 7,912 s each on 16 vCPUs (AMD EPYC, Intel Xeon).", "r²SCAN+rVV10 force constants in VASP (96 atoms): 401 s on 16 vCPUs (AMD EPYC)."]}